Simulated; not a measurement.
{"step": "Hf(NH2)F* → HfF* + NH2*", "face": "HfN(100)", "about": "Part of a network of reactions for the thermal atomic layer deposition of HfN on itself. The slab was cut from the crystal at rev-vdW-DF2's lattice (a = 4.529 Å), and is 6.9 Å thick, with its lowest 50% of atoms held and Hf and N outermost. In rev-vdW-DF2 it had the lowest surface energy of 6 endings with the film's own formula, of 6 low-index faces that aren't polar, each in its smallest cell. In rev-vdW-DF2's tests of this slab with Cl, CO and an adatom, a finer k-mesh than the energies' moved an energy of adsorption by up to 0.02 eV (1.1%), a wider cell (where the site was the same) by 0.01 eV (0.6%), and more held layers by 0.07 eV (3.0%), where the percentages are of those energies' mean size. Its low work function can bring the program's warning of density in the vacuum, but 7.5 Å more vacuum moved the energies of NH₃, NH₂ and Br by at most 0.001 eV (0.1% of their binding). Vibrations are taken on a rigid slab, so by the reduced mass the stretch of a bond to one of its N, other than H's, can be a quarter or more too low.", "method": "Plane-wave PAW DFT in our DFT code. rev-vdW-DF2 made the structures and vibrations, from starts that learned potentials proposed, and r²SCAN+rVV10, optB88-vdW and RPBE are single points on those structures. optB88-vdW is close kin to rev-vdW-DF2, so their agreement shows little, and RPBE has no dispersion, so it binds large fragments too weakly. A star marks what is adsorbed. Each fragment is alone in its cell on a clean face, where a film that grows is crowded and rough. Energies are electronic, with no zero-point energy unless they say so. The slab is Hf40N40, with its lowest 40 atoms held, in a cell of 1.03 nm² by 25 Å, with a dipole correction. Its k-mesh is 2×2 shifted for structures and 3×3 for energies, which are extrapolated from a Gaussian smearing of 0.2 eV. Each energy had a search for lower electronic states. rev-vdW-DF2's also tested for a magnet, and the other methods have spin only where it found one. Wavenumbers are with the slab held still, so by the reduced mass the stretch of a bond to one of its atoms is too low, by up to about half where that atom is much the lighter. Reactants and products are each at their lowest found, and apart, from runs that aren't among those timed here. Atoms count as bonded within 1.22 times the sum of their covalent radii plus 0.1 Å, and hollows of different stacking aren't told apart.", "search": "The learned potential PET-MAD began 18 scans and 40 guesses with the bonds half made, and refined the lowest, which it also tried at 24 other places. Another learned potential climbed from 32 copies of the lowest tops. DFT tried 3 of the lowest paths, and a lower one may exist. Moves between sites and conformers are taken to be faster than the step. One calculator jumped between all these structures, which is the likely cause of any warning on its trajectory's energy.", "known_errors": ["Against 15 barriers of small molecules on Ru, Rh, Ir and NiAl, derived from measurements (three are those of functionals that match molecular beams, one of them RPBE), the mean absolute error was 0.41 eV (46% of the mean size) in rev-vdW-DF2, 0.50 (55%) in r²SCAN+rVV10, 0.35 (39%) in optB88-vdW and 0.16 (18%) in RPBE. On average rev-vdW-DF2 put the 7 from the gas 0.56 eV (77%) too low, the 5 splittings on the surface 0.29 eV (31%) too low and the 3 recombinations 0.28 eV (22%) too high. In rev-vdW-DF2, 29 differences between them of over 0.2 eV (0.87 on average) were 58% off, and 86% had the right sign. So rev-vdW-DF2 missed our pass mark (0.2 eV and 25%, with differences under 50% off and 85% right in sign). RPBE met it. Trends between faces are barely tested. No measured case had a halogen, a precursor or a large ligand, or was on Mo or a silicide.", "In all 26 whole reactions that were checked against tabulated enthalpies (of metal halides, carbonyls and RuO₄), all four methods put the way from the gaseous precursor to the film too far uphill, by a mean 1.6 to 1.9 eV a molecule (47% to 57% of the mean size). Their spread doesn't show this error, and how it's shared among the steps is unknown.", "A random 162 steps were searched again on PET-MAD alone, about three times as hard and from another seed. In rev-vdW-DF2 its top was over 0.1 eV lower (about 14% of a typical barrier) in 24, and that much higher in 11. Only 10 of the lower ones were converged saddles that lead to the products, and those were at most 0.5 eV lower.", "As a test of the program alone, VASP made r²SCAN+rVV10 single points on the same structures for 1099 steps of smaller fragments without spin. Its barriers differed from our DFT code's by a mean 0.004 eV (0.6% of their mean size), and by at most 0.03."], "outcome": "The top is a saddle that was converged on DFT's forces, with a negative curvature along its mode. DFT relaxations from its two sides gave the structures before and after it. Those could stop at 0.05 eV/Å, so either may be a shelf and no true minimum.", "top_above_the_reactants_eV": {"rev-vdW-DF2": 1.52, "r²SCAN+rVV10": 1.61, "optB88-vdW": 1.49, "RPBE": 1.53, "range": "0.12 eV, 8% of their mean size (0.12 eV without RPBE)"}, "reaction_energy_eV": {"rev-vdW-DF2": 1.46, "r²SCAN+rVV10": 1.36, "optB88-vdW": 1.41, "RPBE": 1.13, "range": "0.33 eV, 25% of their mean size (0.10 eV without RPBE)", "signs": "agree"}, "rates": {"about": "By transition-state theory, at kT/h over the highest in free energy of the top and the two sides, with no tunnelling, diffusion or count of equivalent paths. Where two fragments meet, a constant is per site, and is to be multiplied by both coverages. The adsorbate's atoms vibrate harmonically on a rigid slab, with imaginary modes and those under 50 cm⁻¹ raised to that, which understates the entropy of what is loosely bound.", "°C": [200, 300, 400], "forward": {"rev-vdW-DF2_zero_point_change_to_the_top_eV": -0.01, "rev-vdW-DF2_prefactor_over_the_top_at_300_°C_per_s": "4.7e+12", "log10_rate_constant_per_s": {"rev-vdW-DF2": [-3.5, -0.7, 1.3], "r²SCAN+rVV10": [-4.4, -1.4, 0.7], "optB88-vdW": [-3.1, -0.4, 1.6], "RPBE": [-3.5, -0.7, 1.3], "range": [1.3, 1.0, 0.9], "range_without_RPBE": [1.3, 1.0, 0.9]}}, "backward": {"rev-vdW-DF2_zero_point_change_to_the_top_eV": -0.02, "rev-vdW-DF2_prefactor_over_the_top_at_300_°C_per_s": "8.4e+11", "log10_rate_constant_per_s": {"rev-vdW-DF2": [11.5, 11.6, 11.6], "r²SCAN+rVV10": [9.4, 9.9, 10.2], "optB88-vdW": [11.2, 11.3, 11.4], "RPBE": [7.9, 8.6, 9.1], "range": [3.6, 3.0, 2.5], "range_without_RPBE": [2.1, 1.7, 1.4]}}}, "in_rev-vdW-DF2": {"apart": {"Hf(NH2)F*": "Hf to 4 Hf and 1 N; F to 1 Hf; N to 1 Hf", "HfF*": "Hf to 4 Hf and 1 N", "NH2*": "N to 2 Hf"}, "along_the_path": {"before": {"eV_against_the_top_on_the_structures_mesh": -1.49, "parting_Hf1–N3_Å": 2.16, "bonded": "Hf to 4 Hf and 1 N; F to 1 Hf; N to 1 Hf"}, "top": {"eV_against_the_top_on_the_structures_mesh": 0.0, "parting_Hf1–N3_Å": 3.25, "bonded": "Hf to 4 Hf and 1 N; F to 1 Hf; N to 2 Hf"}, "after": {"eV_against_the_top_on_the_structures_mesh": -0.06, "parting_Hf1–N3_Å": 3.76, "bonded": "Hf to 4 Hf and 1 N; F to 1 Hf; N to 2 Hf"}}, "at_the_top": {"bonds_to_the_slab_Å": {"Hf1–N(s)": [2.08], "Hf1–Hf(s)": [3.06, 3.09, 3.1, 3.16], "F2–Hf(s)": [2.26], "N3–Hf(s)": [2.27, 2.65]}, "own_bonds_Å": {"Hf1–F2": 2.03, "N3–H4": 1.03, "N3–H5": 1.03}, "bader_charge_e": -0.64, "bader_charges_e": {"Hf1": 0.82, "F2": -0.78, "N3": -1.29, "H4": 0.31, "H5": 0.3}, "work_function_eV": {"clean": 2.87, "with_it": 2.9}, "d_band_centre_of_the_bonded_atoms_when_clean_eV": 1.44, "largest_move_of_a_slab_atom_Å": 0.19, "wavenumbers_cm-1": "150i 67 74 148 151 206 246 388 451 532 625 697 1475 3307 3406", "structure_Å": "Hf1 0.00 0.00 2.04; F2 1.78 -0.97 2.19; N3 -2.41 2.18 1.91; H4 -3.16 1.96 2.58; H5 -1.63 2.58 2.44; Hf(s) 0.98 1.99 -0.06; Hf(s) 1.99 -1.12 -0.05; Hf(s) -2.12 0.96 0.01; Hf(s) -1.12 -2.12 -0.03; N(s) -0.06 -0.07 -0.05; Hf(s) -3.07 3.88 -0.01"}}, "run_times": ["a search for a fragment's poses with the learned potential PET-MAD (85 atoms): 455 s on 16 vCPUs (Intel Xeon).", "a search for a step's saddles with the learned potential PET-MAD (85 atoms): 329 s on 16 vCPUs (Intel Xeon).", "rev-vdW-DF2 search for a saddle and its ends in our DFT code, with the learned potential PET-MAD choosing the steps (85 atoms): 1,478 s on 16 vCPUs (Intel Xeon).", "rev-vdW-DF2 relaxation of a slab in our DFT code (80 atoms): 41 s on 16 vCPUs (AMD EPYC).", "rev-vdW-DF2 single point on a slab in our DFT code, with a search for lower electronic states, 3 runs (80 to 85 atoms): 50 to 641 s each on 16 vCPUs (AMD EPYC, Intel Xeon).", "r²SCAN+rVV10 single point on a slab in our DFT code, with a search for lower electronic states, 2 runs (80 to 85 atoms): 185 to 252 s each on 16 vCPUs (AMD EPYC, Intel Xeon).", "optB88-vdW single point on a slab in our DFT code, with a search for lower electronic states, 2 runs (80 to 85 atoms): 68 to 108 s each on 16 vCPUs (AMD EPYC, Intel Xeon).", "RPBE single point on a slab in our DFT code, with a search for lower electronic states, 2 runs (80 to 85 atoms): 60 to 71 s each on 16 vCPUs (AMD EPYC).", "searches for saddles and their ends with a learned potential, and not DFT (85 atoms): 24 s on one shared H100.", "rev-vdW-DF2 force constants of an adsorbate by finite differences in our DFT code (85 atoms): 477 s on 16 vCPUs (AMD EPYC)."]}